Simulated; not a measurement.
{"formula": "Sc9HfZr2", "space_group": "P4/mmm", "property": "magnetic ground state among collinear orders", "method": {"name": "r²SCAN", "program": "dft", "known_error": "On metals with no moment on V to Ni or in an f shell in our tests, it told rightly whether a magnet has a net moment or is an antiferromagnet in 4 of 7, gave moments to 7 of 18 that have no magnetic order, and made weak magnets' moments several times too large. Its competing phases and elements may have used any of our builds. Put on one zero, their energies agreed within 0.13 meV per atom in nine of ten, but about one magnetic run in fifty ended in another state."}, "notes": ["The moments are spins alone, and a site's is that within a sphere whose radius is about 0.4 of its atom's shortest bond.", "A label such as Sc1 counts that element's sites, in the structure's order.", "The values with spin–orbit coupling rest on a further run, with no atom moved and the spins started along c. All the others leave it out.", "r²SCAN can give a metal moments that are too large, or that the real one lacks, and can choose the wrong order."], "caution": "Some of these results are doubtful; see the notes after them.", "structure": {"cell": {"a": 4.605, "c": 13.651}, "sites": [["Sc", "1a", 0, 0, 0], ["Sc", "2e", 0, 0.5, 0.5], ["Sc", "2g", 0, 0, 0.3345], ["Sc", "4i", 0, 0.5, 0.1677], ["Hf", "1c", 0.5, 0.5, 0], ["Zr", "2h", 0.5, 0.5, 0.3336]], "relaxed_in": "r²SCAN", "starting_structure": "a calculated one from the Alexandria database"}, "values": {"magnetic_order": "antiferromagnetic", "kind_of_order_is_decided_in_this_method": true, "net_moment_μB_per_formula_unit": 0.0, "site_moments_μB": {"Sc1": [0.12, -0.12], "Sc3": [0.06, -0.06], "Sc4": [0.14, -0.14], "Hf": [0.53, -0.53], "Zr": [0.07, -0.07]}, "with_spin_orbit": {"sizes_of_spin_moments_μB": {"Hf": 0.5}}, "without_it_on_the_same_k_points": {"sizes_of_spin_moments_μB": {"Hf": 0.54}}, "list_of_orders": [{"order": "the ground state's order", "energy_meV_per_magnetic_atom": -3.2}, {"order": "parallel spins (0.5 μB on only 2/9 of the Sc)", "energy_meV_per_magnetic_atom": 0}, {"order": "spins opposed in all of the Sc2–Sc4 pairs at 4.52 Å (0.3 μB on only 2/3 of the Sc and 0.3 μB on Hf)", "energy_meV_per_magnetic_atom": 21}]}, "ground_state": {"method": "r²SCAN", "program": "dft", "energy_above_hull_meV_per_atom": 102}, "notes_on_the_results": {"notes": ["By their coarse meshes of k-points, the list's energies can be several meV off.", "Spins are parallel out to 13.02 Å, and opposed in all of the Hf–Hf pairs at 13.65 Å and in none at 13.81 Å. The spins form alternating (001) layers, 13.7 Å apart.", "This is the lowest state found from seven collinear starts. The list's distances and energies, per Hf, are from rougher runs with fewer k-points, on the structure relaxed from parallel spins. With the two compared states relaxed and with the full k-points, this state lies 11.0 meV per Hf below parallel spins. The list leaves out further states, from +42 up."]}}